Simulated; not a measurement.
{"formula": "C6H16Cl2N2O3", "space_group": "P2_1", "property": "Bader charges", "method": {"name": "r²SCAN+rVV10, with Bader's analysis of the density", "program": "our DFT code", "known_error": "In our tests on over 100 crystals, our DFT code's and VASP's mean charges of an element differed by 0.01 e in the median, and by about 0.3 e at most, in perchlorates, where our DFT code's match a calculation with all the electrons."}, "notes": ["Sites are numbered by element in the order of the structure's list, and are given only where an element's atoms differ by 0.05 e or more.", "A Bader charge is not an oxidation state: in a salt it's usually smaller, and in an alloy it also counts how the atoms share the space.", "Our own script averages the atoms' charges, and gives any maximum of the density on a bond between two like atoms of a non-metal or metalloid to those atoms.", "The remaining notes are on the crystal's structure and ground state.", "In a crystal of molecules, the gap in r²SCAN+rVV10 was typically 35 to 45% narrower than by G₀W₀ in our tests."], "values": {"mean_charges_e": {"C": 0.47, "H": 0.29, "O": -1.21, "N": -1.14, "Cl": -0.75}, "charges_of_unlike_sites_e": {"C1": 0.0, "C2": 0.0, "C3": 0.31, "C4": 0.54, "C5": 0.3, "C6": 1.69, "H1": 0.05, "H2": 0.03, "H3": 0.02, "H4": 0.03, "H5": 0.06, "H6": 0.05, "H7": 0.62, "H8": 0.13, "H9": 0.04, "H10": 0.59, "H11": 0.49, "H12": 0.49, "H13": 0.5, "H14": 0.49, "H15": 0.49, "H16": 0.49, "O1": -1.22, "O2": -1.17, "O3": -1.24}, "mean_basin_volumes_Å3": {"C": 7.1, "H": 4.6, "O": 18.2, "N": 12.9, "Cl": 35.4}}, "structure": {"cell": {"a": 8.579, "b": 7.054, "c": 9.656, "beta": 106.61}, "sites": [["C", "2a", 0.0141, 0, 0.3476], ["C", "2a", 0.0542, 0.5817, 0.804], ["C", "2a", 0.1574, 0.7075, 0.2993], ["C", "2a", 0.177, 0.8996, 0.3722], ["C", "2a", 0.2201, 0.676, 0.8236], ["C", "2a", 0.2597, 0.8148, 0.9481], ["H", "2a", 0.03, 0.1886, 0.1777], ["H", "2a", 0.0329, 0.1172, 0.4248], ["H", "2a", 0.0675, 0.474, 0.8884], ["H", "2a", 0.072, 0.4024, 0.6253], ["H", "2a", 0.0713, 0.6196, 0.335], ["H", "2a", 0.1137, 0.7221, 0.1822], ["H", "2a", 0.2075, 0.0643, 0.9946], ["H", "2a", 0.2194, 0.7525, 0.7249], ["H", "2a", 0.2592, 0.987, 0.3296], ["H", "2a", 0.2875, 0.9904, 0.5635], ["H", "2a", 0.3171, 0.5035, 0.2596], ["H", "2a", 0.3362, 0.5355, 0.4332], ["H", "2a", 0.3413, 0.4451, 0.7623], ["H", "2a", 0.3559, 0.4521, 0.9408], ["H", "2a", 0.4133, 0.6959, 0.3444], ["H", "2a", 0.4644, 0.601, 0.8691], ["O", "2a", 0.1653, 0.9666, 0.9178], ["O", "2a", 0.2499, 0.8664, 0.5224], ["O", "2a", 0.3647, 0.7884, 0.0612], ["N", "2a", 0.3155, 0.6059, 0.3358], ["N", "2a", 0.353, 0.5342, 0.851], ["Cl", "2a", 0.3211, 0.2792, 0.1154], ["Cl", "2a", 0.3418, 0.2958, 0.5779]], "relaxed_in": "r²SCAN+rVV10", "starting_structure": "a measured one from the Crystallography Open Database"}, "ground_state": {"method": "r²SCAN+rVV10", "program": "our DFT code", "energy_above_hull_meV_per_atom": 122, "magnetic_order": "none"}, "notes_on_the_results": {"notes": ["The basins leave out 4% of the cell, where the density is under 0.001 electrons per bohr³."]}, "run_times": {"this_property": ["Our DFT code, r²SCAN+rVV10 single point with Bader charges (58 atoms, 72 k-points): 36 s on 16 vCPUs (AMD EPYC)."]}}